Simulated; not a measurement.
{"formula": "Cs4K2BiAs", "space_group": "P-6m2", "property": "relaxed structure and formation energy", "method": {"name": "r²SCAN+rVV10", "program": "dft"}, "notes": ["A learned potential took the relaxation's first steps, and DFT finished it. No distortion of lower symmetry was looked for, except any that an order of spins or orbitals brings, so the crystal may be unstable against one.", "The values with spin–orbit coupling rest on a further run, with no atom moved. All the others leave it out.", "The hull is built from a list of measured and predicted phases of these elements, in the same method. Most of those were relaxed by a learned potential and then loosely by DFT, which in a few left the potential's cell as it was.", "Without spin–orbit coupling, which lowers free atoms of Tl, Pb, Bi and Po, the cohesive energy is too high.", "A label such as Cs1 counts that element's sites, in the structure's order.", "Our list of phases has no other structure of this formula, so none was compared.", "Its two gaps alone don't show whether spin–orbit coupling has inverted the bands.", "Without spin–orbit coupling, the gap in r²SCAN+rVV10 of a compound of Pb, Bi or Po can be far wider than the real one, as it is in PbTe and Bi₂Te₃.", "With spin–orbit coupling a gap in r²SCAN+rVV10 is usually too narrow, unless the bands are inverted, so it needn't be nearer the real one than the gap without."], "caution": "Some of these results are doubtful; see the notes after them.", "structure": {"cell": {"a": 6.096, "c": 11.75}, "sites": [["Cs", "2g", 0, 0, 0.3403], ["Cs", "2h", "1/3", "2/3", 0.1739], ["K", "1e", "2/3", "1/3", 0], ["K", "1f", "2/3", "1/3", 0.5], ["Bi", "1a", 0, 0, 0], ["As", "1d", "1/3", "2/3", 0.5]], "relaxed_in": "r²SCAN+rVV10", "before_relaxation": {"source": "a calculated one from the Open Quantum Materials Database", "space_group": "P-6m2", "cell": {"a": 6.243, "c": 12.036}, "sites": [["Cs", "2g", 0, 0, 0.34], ["Cs", "2h", "1/3", "2/3", 0.174], ["K", "1e", "2/3", "1/3", 0], ["K", "1f", "2/3", "1/3", 0.5], ["Bi", "1a", 0, 0, 0], ["As", "1d", "1/3", "2/3", 0.5]]}}, "values": {"formation_energy_eV_per_atom": -0.495, "energy_above_hull_meV_per_atom": 17, "cohesive_energy_eV_per_atom": 1.82, "band_gap_eV": 0.31, "gap_is_direct": false, "least_direct_gap_eV": 0.48, "density_g_per_cm3": 3.92, "volume_Å3_per_atom": 47.27, "magnetic_order": "none", "formation_energy_with_spin_orbit_eV_per_atom": -0.494, "band_gap_with_spin_orbit_eV": 0.13, "least_direct_gap_with_spin_orbit_eV": 0.2, "dimensions_of_bonding": 3, "is_polar": false, "nearest_neighbours_Å": {"K–As": 3.52, "K–Bi": 3.52, "Cs–Cs": 3.75, "Cs–As": 3.83}, "neighbours": {"Cs1": "4 Cs (1 at 3.75 and 3 at 4.03 Å), 3 K at 3.99 Å, 3 As at 3.99 Å and 1 Bi at 4.00 Å", "Cs2": "1 As at 3.83 Å, 4 Cs (3 at 4.03 and 1 at 4.09 Å), 3 K at 4.07 Å and 3 Bi at 4.07 Å", "K1": "3 Bi at 3.52 Å and 6 Cs at 4.07 Å", "K2": "3 As at 3.52 Å and 6 Cs at 3.99 Å", "Bi": "3 K at 3.52 Å and 8 Cs (2 at 4.00 and 6 at 4.07 Å)", "As": "3 K at 3.52 Å and 8 Cs (2 at 3.83 and 6 at 3.99 Å)"}, "lowest_mixture_of_other_formulas": [{"formula": "Cs2KAs", "space_group": "P6_3/mmc", "share_of_atoms": 0.5, "formation_energy_eV_per_atom": -0.478, "structure_is_from": "OQMD"}, {"formula": "Cs3Bi", "space_group": "Fm-3m", "share_of_atoms": 0.25, "formation_energy_eV_per_atom": -0.538, "structure_is_from": "the Materials Project"}, {"formula": "CsK2Bi", "space_group": "Fm-3m", "share_of_atoms": 0.25, "formation_energy_eV_per_atom": -0.552, "structure_is_from": "the Materials Project"}], "energy_above_that_mixture_meV_per_atom": 17}, "notes_on_the_results": {"notes": ["With a gap as narrow as this crystal's, r²SCAN+rVV10 can put the wrong valley lowest, as it does in Ge.", "The formation energy is relative to bcc Cs, bcc K, rhombohedral Bi and grey As.", "No moments survive from a start with parallel spins.", "The band gap is indirect, from M to Γ. The least direct gap lies at Γ."], "on_the_method": {"known_error": "On compounds with a large volume per atom in our tests, it missed measured formation enthalpies by 0.06 eV per atom and volumes by 1.7% on average. Its competing phases and elements may have used any of our builds. Put on one zero, their energies agreed within 0.13 meV per atom in nine of ten, but about one magnetic run in fifty ended in another state."}}, "run_times": {"relaxation_and_ground_state": ["The learned potential PET-MAD, first guess at the structure, which DFT may not use (8 atoms): 9 s on 4 vCPUs (AMD EPYC).", "r²SCAN+rVV10 single point, 4 runs (8 atoms): from 6 s (48 k-points, light settings) to 11 s (32 k-points, spin-polarised) on 4 vCPUs, summing to 33 s.", "r²SCAN+rVV10 relaxation (8 atoms, 75 k-points, 6 steps): 20 s on 4 vCPUs (Intel Xeon).", "r²SCAN+rVV10 relaxation (8 atoms, 144 k-points, 2 steps): 7 s on 16 vCPUs (Intel Xeon).", "r²SCAN+rVV10 single point with band energies (8 atoms, 75 k-points, bands at 56 k-points): 11 s on 16 vCPUs (Intel Xeon).", "r²SCAN+rVV10 single point with band energies (8 atoms, 75 k-points, bands at 18 k-points): 23 s on 4 vCPUs (Intel Xeon).", "r²SCAN+rVV10+SOC single point with band energies, 2 runs (8 atoms, 48 k-points): 13 s (bands at 10 k-points) and 14 s (with a search for the band edges over many further k-points) on 16 vCPUs (Intel Xeon).", "Together these used 18 vCPU-minutes."]}}